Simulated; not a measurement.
{"formula": "Yb2MgOsO6", "space_group": "R-3", "property": "effective masses", "method": {"name": "r²SCAN without spin–orbit coupling or phonons, as the bare bands' conductivity masses, averaged over each edge's carriers at 300 K", "program": "The DFT code and BoltzTraP2 26.3.1", "known_error": "Our tests don't cover masses that fail their checks, or that are from a gap under 0.1 eV."}, "notes": ["Values are capped at 50 mₑ. A heavier mass is only rough, and the interpolation's noise can make it far too light.", "The remaining notes are on the crystal's structure and ground state.", "r²SCAN binds trivalent Yb too weakly, by about 0.6 eV for each Yb atom beyond its usual error, and divalent YbCl₂ by 0.4, in our tests against measurement. It also puts Yb's filled 4f levels too high, which narrows the gap of a compound of divalent Yb or closes it.", "Beside the open 4f shell of trivalent Ce, Eu or Yb, the gap in r²SCAN usually opens at the 4f levels, and was 4 to 8 times too narrow in our tests on five oxides.", "The magnetic orders were compared without spin–orbit coupling, which is strong on Os, and can change which is lowest.", "r²SCAN can choose the wrong magnetic order, or give one to a crystal that really has none."], "caution": "Some of these results are doubtful; see the notes after them.", "structure": {"cell": {"a": 5.533, "c": 13.143}, "sites": [["Yb", "6c", 0, 0, 0.2676], ["Mg", "3a", 0, 0, 0], ["Os", "3b", 0, 0, 0.5], ["O", "18f", 0.0166, 0.4111, 0.2526]], "relaxed_in": "r²SCAN", "starting_structure": "a calculated one from the Alexandria database"}, "values": {"electron_mass_mₑ": null, "hole_mass_mₑ": null}, "ground_state": {"method": "r²SCAN", "program": "dft", "energy_above_hull_meV_per_atom": 50, "magnetic_order": "antiferromagnetic"}, "notes_on_the_results": {"notes": ["Carrier masses, by BoltzTraP2 on the DFT code's bands in r²SCAN without spin–orbit coupling, whose gap is 0.09 eV. They are averaged over the carriers in all of a band edge's valleys at 300 K, with one relaxation time, and over magnetic domains. The figures in these notes are only a guide, and aren't given as values.", "Electrons: 180 mₑ in the ab plane and 63 along c, with a harmonic mean of 110. Their density-of-states mass, with all bands and valleys, is 26.9 mₑ. At the edge's own wavevector, the next band of its spin lies 0.62 eV higher. Among the states within 0.1 eV of the edge, that vertical distance falls to about 0.37 eV.", "Holes: 140 mₑ in the ab plane and 44.8 along c, with a harmonic mean of 81. Their density-of-states mass, with all bands and valleys, is 23.7 mₑ. At the edge's own wavevector, the next band of its spin lies 0.54 eV lower. Among the states within 0.1 eV of the edge, that vertical distance falls to about 0.46 eV.", "The magnetic cell is twice as large as the crystal's primitive cell. That folds the bands, so the next band can be the same one, brought from another wavevector.", "With a gap under 0.1 eV the masses are unsure, since a slight error in the levels could close it, or change a light mass greatly."]}, "run_times": {"this_property": ["r²SCAN single point with band energies, 5 runs (20 atoms, 392 k-points, spin-polarised): from 60 s (bands at 122 k-points) to 2.2 min (bands at 320 k-points) on 16 vCPUs (Intel Xeon), summing to 7.0 min.", "BoltzTraP2, band interpolation and Boltzmann transport (20 atoms, 6 bands, 122 irreducible k-points): 3 s on 4 vCPUs (AMD EPYC).", "Together these used 1.9 vCPU-hours."]}}